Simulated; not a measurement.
{"formula": "Cs2GeCl6", "space_group": "Fm-3m", "property": "relaxed structure and formation energy", "method": {"name": "r²SCAN+rVV10", "program": "dft", "known_error": "On compounds with a large volume per atom in our tests, it missed measured formation enthalpies by 0.06 eV per atom and volumes by 1.7% on average. Its competing phases and elements may have used one too. Put on one zero, their energies agreed within 0.13 meV per atom in nine of ten, but about one magnetic run in fifty ended in another state."}, "notes": ["A learned potential took the relaxation's first steps, and DFT finished it. No distortion of lower symmetry was looked for, except any that an order of spins or orbitals brings, so the crystal may be unstable against one.", "The hull is built from a list of measured and predicted phases of these elements, in the same method. Most of those were relaxed by a learned potential and then loosely by DFT, which in a few left the potential's cell as it was.", "The formation energy is relative to bcc Cs, diamond Ge and Cl₂ molecules.", "Our list of phases has no other structure of this formula, so none was compared.", "The gap of a halide in r²SCAN+rVV10 is typically 25 to 35% too narrow, by our tests."], "values": {"formation_energy_eV_per_atom": -1.744, "energy_above_hull_meV_per_atom": 0, "cohesive_energy_eV_per_atom": 3.24, "band_gap_eV": 2.52, "gap_is_direct": true, "least_direct_gap_eV": 2.52, "density_g_per_cm3": 3.5, "volume_Å3_per_atom": 29.02, "magnetic_order": "none", "dimensions_of_bonding": 3, "is_polar": false, "nearest_neighbours_Å": {"Ge–Cl": 2.32, "Cs–Cl": 3.59}, "neighbours": {"Cs": "12 Cl at 3.59 Å [CsCl₁₂ cuboctahedron]", "Ge": "6 Cl at 2.32 Å [GeCl₆ octahedron]", "Cl": "1 Ge at 2.32 Å and 4 Cs at 3.59 Å"}, "lowest_mixture_of_other_formulas": [{"formula": "GeCl4", "space_group": "P2_1/c", "share_of_atoms": 0.556, "formation_energy_eV_per_atom": -1.155, "structure_is_from": "the Materials Project"}, {"formula": "CsCl", "space_group": "Pm-3m", "share_of_atoms": 0.444, "formation_energy_eV_per_atom": -2.341, "structure_is_from": "the Materials Project"}], "energy_above_that_mixture_meV_per_atom": -62}, "measured": ["Measured at an unlisted temperature: a = 10.210 Å (Laubengayer et al., Journal of the American Chemical Society, 1940; COD 1010389). Cells that old were often given in kX units, and so may be 0.2% too short. The relaxed volume is 1.8% smaller. In the measured cell, the relaxed fractional coordinates put every atom within 0.02 Å of its measured place.", "Measured: density 3.45 g/cm³ ((NH4)2PtCl6 type, single crystal).", "Measured: formation enthalpy -1451 kJ/mol (single crystal, 298 K).", "Measured: volume 29.56 Å³/atom (diffraction)."], "structure": {"cell": {"a": 10.147}, "sites": [["Cs", "8c", 0.25, 0.25, 0.25], ["Ge", "4a", 0, 0, 0], ["Cl", "24e", 0.2281, 0, 0]], "relaxed_in": "r²SCAN+rVV10", "before_relaxation": {"source": "a measured one from the Crystallography Open Database", "space_group": "Fm-3m", "cell": {"a": 10.21}, "sites": [["Cs", "8c", 0.25, 0.25, 0.25], ["Ge", "4a", 0, 0, 0], ["Cl", "24e", 0.23, 0, 0]]}}, "notes_on_the_results": {"notes": ["The relaxed crystal is itself among the listed phases, one from the Materials Project, and the Materials Project or the COD lists a sample in its space group.", "No moments survive from a start with parallel spins.", "The band gap is direct, at Γ."]}, "run_times": {"relaxation_and_ground_state": ["r²SCAN+rVV10 single point, 2 runs (9 atoms): 6 s (6×6×6 k-mesh) and 7 s (4×4×4 k-mesh, spin-polarised) on 4 vCPUs (AMD EPYC).", "r²SCAN+rVV10 relaxation (9 atoms, 4×4×4 k-mesh, 5 steps): 5 s on 4 vCPUs (AMD EPYC).", "r²SCAN+rVV10 single point with band energies, 2 runs (9 atoms, 4×4×4 k-mesh): 6 s (bands at 2 k-points) and 9 s (bands at 20 k-points) on 4 vCPUs (AMD EPYC).", "Together these used 2.2 vCPU-minutes."]}}